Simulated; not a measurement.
{"formula": "Ca3Cr2Si3O12", "space_group": "Ia-3d", "property": "Raman spectrum", "method": {"name": "harmonic modes at Γ, from force constants by displacements in r²SCAN+U", "program": "The DFT code, with our own scripts for the modes and their symmetries", "known_error": "In our tests on 11 magnets with a gap, ten of them with a U, half of 62 measured Raman lines were met within 1.2%, and nine in ten within 3.8%."}, "notes": ["Only a few kinds of bond are examined in naming a mode's motion, so it may also stretch others.", "At third order the DFT code takes a magnet only in a GGA without a U, whose gap is usually far too narrow, and the response may then be several times too large.", "Scattering by magnons is left out.", "The remaining notes are on the crystal's structure and ground state.", "In our tests on oxides, the gap in r²SCAN with a U missed measured ones by 0.5 eV on average, and was about as often too wide as too narrow.", "r²SCAN+U can choose the wrong magnetic order, or give one to a crystal that really has none."], "values": {"lines_allowed_by_symmetry": 25, "strongest_line_cm-1": null, "strongest_line_percent_of_area": null, "strongest_line_efficiency_1e-9_per_cm_per_sr": null, "total_efficiency_1e-9_per_cm_per_sr": null, "lines": [{"frequency_cm-1": 173, "symmetry": "T2g", "kinetic_energy_and_motion": "Ca 92%"}, {"frequency_cm-1": 175, "symmetry": "Eg", "kinetic_energy_and_motion": "Ca 41%, O 38%, Si 21%; shifts SiO₄ groups"}, {"frequency_cm-1": 233, "symmetry": "T2g", "kinetic_energy_and_motion": "O 49%, Ca 43%"}, {"frequency_cm-1": 240, "symmetry": "T2g", "kinetic_energy_and_motion": "O 64%, Si 24%; shifts SiO₄ groups"}, {"frequency_cm-1": 264, "symmetry": "T2g", "kinetic_energy_and_motion": "Ca 42%, O 39%, Si 19%"}, {"frequency_cm-1": 326, "symmetry": "T2g", "kinetic_energy_and_motion": "O 62%, Si 38%; shifts SiO₄ groups"}, {"frequency_cm-1": 328, "symmetry": "Eg", "kinetic_energy_and_motion": "O 96%; turns SiO₄ groups"}, {"frequency_cm-1": 337, "symmetry": "T2g", "kinetic_energy_and_motion": "O 77%, Si 19%"}, {"frequency_cm-1": 361, "symmetry": "Eg", "kinetic_energy_and_motion": "O 57%, Ca 37%"}, {"frequency_cm-1": 366, "symmetry": "A1g", "kinetic_energy_and_motion": "O 100%; turns SiO₄ groups"}, {"frequency_cm-1": 380, "symmetry": "T2g", "kinetic_energy_and_motion": "O 91%; turns SiO₄ groups"}, {"frequency_cm-1": 388, "symmetry": "Eg", "kinetic_energy_and_motion": "O 83%, Ca 16%; bends SiO₄ groups"}, {"frequency_cm-1": 451, "symmetry": "T2g", "kinetic_energy_and_motion": "O 93%; bends SiO₄ groups"}, {"frequency_cm-1": 496, "symmetry": "Eg", "kinetic_energy_and_motion": "O 99%; bends SiO₄ groups"}, {"frequency_cm-1": 509, "symmetry": "T2g", "kinetic_energy_and_motion": "O 75%, Si 24%; bends SiO₄ groups"}, {"frequency_cm-1": 518, "symmetry": "A1g", "kinetic_energy_and_motion": "O 100%; bends SiO₄ groups"}, {"frequency_cm-1": 560, "symmetry": "T2g", "kinetic_energy_and_motion": "O 88%; bends SiO₄ groups"}, {"frequency_cm-1": 584, "symmetry": "Eg", "kinetic_energy_and_motion": "O 72%, Si 26%; bends SiO₄ groups"}, {"frequency_cm-1": 610, "symmetry": "T2g", "kinetic_energy_and_motion": "O 80%, Si 20%; bends SiO₄ groups"}, {"frequency_cm-1": 841, "symmetry": "Eg", "kinetic_energy_and_motion": "O 100%; stretches Si–O symmetrically"}, {"frequency_cm-1": 848, "symmetry": "T2g", "kinetic_energy_and_motion": "O 59%, Si 41%; stretches Si–O antisymmetrically"}, {"frequency_cm-1": 872, "symmetry": "T2g", "kinetic_energy_and_motion": "O 59%, Si 41%; stretches Si–O antisymmetrically"}, {"frequency_cm-1": 872, "symmetry": "A1g", "kinetic_energy_and_motion": "O 100%; stretches Si–O symmetrically"}, {"frequency_cm-1": 901, "symmetry": "Eg", "kinetic_energy_and_motion": "O 55%, Si 44%; stretches Si–O antisymmetrically"}, {"frequency_cm-1": 1002, "symmetry": "T2g", "kinetic_energy_and_motion": "O 60%, Si 40%; stretches Si–O antisymmetrically"}], "optical_modes_by_where_symmetry_allows_them": {"Raman": "3A1g + 8Eg + 14T2g", "infrared": "17T1u", "neither Raman nor infrared": "5A1u + 5A2g + 5A2u + 10Eu + 14T1g + 16T2u"}}, "structure": {"cell": {"a": 12.008}, "sites": [["Ca", "24c", 0.125, 0, 0.25], ["Cr", "16a", 0, 0, 0], ["Si", "24d", 0.375, 0, 0.25], ["O", "96h", 0.0392, 0.0479, 0.6545]], "relaxed_in": "r²SCAN+U (U = 1 eV on Cr)", "starting_structure": "a measured one from the Crystallography Open Database"}, "ground_state": {"method": "r²SCAN+U", "program": "dft", "energy_above_hull_meV_per_atom": 0, "magnetic_order": "antiferromagnetic"}, "notes_on_the_results": {"notes": ["The run for the Raman lines' strengths gave no result.", "A separate calculation of its harmonic spectrum, by frozen waves, found no imaginary mode at its own wavevectors."]}, "run_times": {"this_property": ["r²SCAN+U finite-difference Γ-point phonons with their ground state (80 atoms, 3×3×3 k-mesh, spin-polarised): 1.7 h on 16 vCPUs (AMD EPYC).", "PBEsol single point (80 atoms, 3×3×3 k-mesh, spin-polarised): 27 s on 16 vCPUs (Intel Xeon).", "PBEsol DFPT Raman tensors and χ⁽²⁾ with their ground state, stopped by an error (80 atoms, 3×3×3 k-mesh, spin-polarised): 14 min on 16 vCPUs (Intel Xeon).", "Together these used 31 vCPU-hours."]}}